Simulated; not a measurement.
{"formula": "Hf6C", "space_group": "P-31m", "property": "electric field gradients and quadrupole couplings", "method": {"name": "r²SCAN", "program": "dft", "known_error": "In our tests on 74 crystals, 83 quadrupole couplings of various elements lay typically 10% from the measured ones, and within 25% four times in five, though small ones can be far off."}, "notes": ["The gradients are for atoms at rest. Vzz is the tensor's principal value of largest size. A coupling is the size of eQVzz/h, for the isotope's tabulated quadrupole moment Q (Stone, IAEA, INDC(NDS)-0833, 2021).", "Spin–orbit coupling is left out, which can move the gradients at and beside Hf. In our tests it moved some heavy elements' by next to nothing, and Bi's in Bi₂Se₃ by over half."], "caution": "Some of these results are doubtful; see the notes after them.", "values": {"sites": {"Hf": {"Vzz_1e21_V_per_m2": -25.4, "asymmetry": 0.16, "Vzz_axis": "towards a neighbouring C", "isotope": "177Hf", "quadrupole_coupling_size_MHz": 2067, "highest_NQR_line_MHz": 442}, "C": {"Vzz_1e21_V_per_m2": -0.43, "asymmetry": 0.0}}}, "structure": {"cell": {"a": 5.597, "c": 5.202}, "sites": [["Hf", "6k", 0.3264, 0, 0.2549], ["C", "1a", 0, 0, 0]], "relaxed_in": "r²SCAN", "starting_structure": "a calculated one, made by putting other elements into a structure from the Materials Project or the Crystallography Open Database and relaxing it with the learned potential PET-OMat"}, "ground_state": {"method": "r²SCAN", "program": "dft", "energy_above_hull_meV_per_atom": 51, "magnetic_order": "none"}, "notes_on_the_results": {"notes": ["At C, a coarser mesh of k-points may change the gradient by up to a quarter, or by 0.04 × 10²¹ V/m² where it is small."]}, "run_times": {"this_property": ["r²SCAN single point with electric field gradients (7 atoms, 3,600 k-points): 22 s on 16 vCPUs (AMD EPYC).", "r²SCAN single point with electric field gradients (7 atoms, 1,452 k-points): 30 s on 4 vCPUs (AMD EPYC).", "Together these used 7.9 vCPU-minutes."]}}